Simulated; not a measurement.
{"formula": "Y2Pd4Ga3Ge", "space_group": "P-4m2", "property": "relaxed structure and formation energy", "method": {"name": "r²SCAN", "program": "dft", "known_error": "On alloys and other crystals with few anions or none in our tests, it missed measured formation enthalpies by 0.05 eV per atom and volumes by 1.5% on average. Its competing phases and elements may have used any of our builds. Put on one zero, their energies agreed within 0.13 meV per atom in nine of ten, but about one magnetic run in fifty ended in another state."}, "notes": ["A learned potential took the relaxation's first steps, and DFT finished it. No distortion of lower symmetry was looked for, except any that an order of spins or orbitals brings, so the crystal may be unstable against one.", "The hull is built from a list of measured and predicted phases of these elements, in the same method. Most of those were relaxed by a learned potential and then loosely by DFT, which in a few left the potential's cell as it was.", "In our tests the cohesive energies of 22 transition metals missed by 0.4 eV per atom on average, and a compound carries its elements' errors in proportion.", "The states at the Fermi level are averaged over about 0.1 eV.", "A label such as Pd1 counts that element's sites, in the structure's order.", "Our list of phases has no other structure of this formula, so none was compared."], "structure": {"cell": {"a": 4.142, "c": 10.644}, "sites": [["Y", "2g", 0, 0.5, 0.2599], ["Pd", "1a", 0, 0, 0], ["Pd", "1b", 0.5, 0.5, 0], ["Pd", "2g", 0, 0.5, 0.6365], ["Ga", "1c", 0.5, 0.5, 0.5], ["Ga", "2g", 0, 0.5, 0.8666], ["Ge", "1d", 0, 0, 0.5]], "relaxed_in": "r²SCAN", "before_relaxation": {"source": "a calculated one from the Alexandria database", "space_group": "P-4m2", "cell": {"a": 4.182, "c": 10.705}, "sites": [["Y", "2g", 0, 0.5, 0.2594], ["Pd", "1a", 0, 0, 0], ["Pd", "1b", 0.5, 0.5, 0], ["Pd", "2g", 0, 0.5, 0.6365], ["Ga", "1c", 0.5, 0.5, 0.5], ["Ga", "2g", 0, 0.5, 0.8666], ["Ge", "1d", 0, 0, 0.5]]}}, "values": {"formation_energy_eV_per_atom": -0.821, "energy_above_hull_meV_per_atom": 56, "cohesive_energy_eV_per_atom": 4.52, "band_gap_eV": 0.0, "states_at_fermi_level_per_eV_per_atom": 0.47, "unenhanced_sommerfeld_coefficient_mJ_per_K2_per_mol_of_atoms": 1.11, "density_g_per_cm3": 8.05, "volume_Å3_per_atom": 18.26, "magnetic_order": "none", "dimensions_of_bonding": 3, "is_polar": false, "nearest_neighbours_Å": {"Pd–Ga": 2.45, "Pd–Ge": 2.53, "Y–Pd": 3.13}, "neighbours": {"Y": "8 Pd (4 at 3.13 and 4 at 3.46 Å), 6 Ga (4 at 3.22 and 2 at 3.29 Å) and 2 Ge at 3.29 Å", "Pd1 and Pd2": "4 Ga at 2.51 Å, 4 Pd at 2.93 Å and 4 Y at 3.46 Å [distorted cuboctahedron]", "Pd3": "3 Ga (1 at 2.45 and 2 at 2.53 Å), 2 Ge at 2.53 Å and 4 Y at 3.13 Å", "Ga1": "4 Pd at 2.53 Å, 4 Ge at 2.93 Å and 4 Y at 3.29 Å [distorted cuboctahedron]", "Ga2": "5 Pd (1 at 2.45 and 4 at 2.51 Å) and 4 Y at 3.22 Å", "Ge": "4 Pd at 2.53 Å, 4 Ga at 2.93 Å and 4 Y at 3.29 Å [distorted cuboctahedron]"}, "lowest_mixture_of_other_formulas": [{"formula": "YPd6Ga4", "space_group": "P-6m2", "share_of_atoms": 0.367, "formation_energy_eV_per_atom": -0.785, "structure_is_from": "Alexandria"}, {"formula": "Y2Pd3Ga5", "space_group": "Ibam", "share_of_atoms": 0.333, "formation_energy_eV_per_atom": -0.82, "structure_is_from": "Alexandria"}, {"formula": "YPdGe", "space_group": "Pmmn", "share_of_atoms": 0.3, "formation_energy_eV_per_atom": -1.053, "structure_is_by_analogy": true}], "energy_above_that_mixture_meV_per_atom": 56}, "notes_on_the_results": {"notes": ["The formation energy is relative to hcp Y (ferromagnetic in r²SCAN, unlike the real metal; the moments lower that metal by about 40 meV per Y atom), fcc Pd (ferromagnetic in r²SCAN, unlike the real metal; the moments lower that metal by about 10 meV per Pd atom), α-Ga and diamond Ge.", "No lower state came from starting with parallel or opposed spins."]}, "run_times": {"relaxation_and_ground_state": ["The learned potential PET-MAD, first guess at the structure, which DFT may not use (10 atoms): 10 s on 4 vCPUs (Intel Xeon).", "r²SCAN single point, 9 runs (10 atoms): from 18 s (216 k-points, light settings) to 40 s (486 k-points) on 4 vCPUs (Intel Xeon), summing to 4.3 min.", "r²SCAN single point, 3 runs (20 atoms, spin-polarised, light settings): from 12 s (98 k-points) to 21 s (108 k-points) on 16 vCPUs (AMD EPYC), summing to 51 s.", "r²SCAN relaxation (10 atoms, 196 k-points, 6 steps): 46 s on 4 vCPUs (Intel Xeon).", "r²SCAN relaxation (10 atoms, 486 k-points, 8 steps): 17 s on 16 vCPUs (AMD EPYC).", "r²SCAN single point with band energies (10 atoms, 256 k-points, bands at 126 k-points): 19 s on 16 vCPUs (Intel Xeon).", "Together these used 44 vCPU-minutes."]}}